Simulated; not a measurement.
{"formula": "Mo2C", "space_group": "Pbcn", "property": "relaxed structure and ground state", "method": {"name": "optB88-vdW", "program": "VASP 6.6.1", "in_general": "The crystal is relaxed with density functional theory in VASP, a plane-wave PAW code, using optB88-vdW, a nonlocal van der Waals functional, with spin. DFT starts from a learned potential's guess (PET-MAD or PET-OMat) where that lies near the starting structure, and from the starting structure too where the guess goes far. A few collinear magnetic orders are tried wherever a moment survives, and the relaxation keeps the starting symmetry unless such an order lowers it. All this is at 0 K, for perfectly ordered crystals, without zero-point energy, spin–orbit coupling or a Hubbard U. VASP gives the energies, forces and stresses, and our own optimiser moves the atoms and the cell, with the stress corrected for the finite cutoff."}, "values": {"volume_Å3_per_atom": 12.57, "density_g_per_cm3": 8.98, "formation_energy_eV_per_atom": -0.151, "band_gap_eV": 0.0, "magnetic_order": "none"}, "structure": {"cell": {"a": 4.745, "b": 6.073, "c": 5.232}, "sites": [["Mo", "8d", 0.2444, 0.1214, 0.0796], ["C", "4c", 0, 0.377, 0.25]], "relaxed_in": "optB88-vdW", "starting_structure": "a calculated one from the Materials Project", "before_relaxation": {"space_group": "Pbcn", "cell": {"a": 4.729, "b": 6.053, "c": 5.21}, "sites": [["Mo", "8d", 0.2455, 0.122, 0.0795], ["C", "4c", 0, 0.3775, 0.25]]}}, "notes_on_the_results": {"notes": ["Relaxed Mo₂C: space group Pbcn, 12 atoms in the primitive cell, 12.57 Å³ per atom, 8.98 g/cm³", "Neighbours: Mo has 3 C (2 at 2.11 and 1 at 2.13 Å) and 12 Mo at 2.87 to 3.05 Å. C has 6 Mo (4 at 2.11 and 2 at 2.13 Å) [CMo₆ octahedron].", "Formation energy: −0.151 eV per atom, from bcc Mo (space group Im-3m) and graphite (space group P6_3/mmc).", "Magnetism: no moments. No lower state came from starting with parallel spins.", "Band gap (optB88-vdW): none, so it is a metal. The density of states at the Fermi level, averaged over about 0.1 eV, is 0.55 per eV per atom."]}, "run_times": {"this_calculation": ["VASP, optB88-vdW single point, 4 runs (12 atoms): from 71 s (36 k-points, spin-polarised, light settings) to 2.4 min (300 k-points) on 16 vCPUs, summing to 7.2 min.", "The learned potential PET-OMat, finite-difference Hessian to precondition DFT's relaxation, 2 runs (12 atoms): 9 s each on 4 vCPUs (Intel Xeon).", "VASP, optB88-vdW relaxation, 2 runs (12 atoms): 5.4 min (144 k-points, 4 steps) and 5.9 min (300 k-points, 3 steps) on 16 vCPUs (AMD EPYC).", "VASP, optB88-vdW single point with band energies (12 atoms, 300 k-points, bands at 148 k-points): 3.5 min on 16 vCPUs (Intel Xeon).", "Together these used 5.9 vCPU-hours."]}}